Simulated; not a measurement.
{"formula": "Bi2AsS2", "space_group": "C2/m", "property": "self-trapping of a carrier as a small polaron", "of": {"carrier": "electron"}, "method": {"name": "r²SCAN+rVV10 supercell at one k-point, searched from several distortions in PBEsol, with the carrier's self-interaction avoided by taking its energy from an orbital of the distorted, neutral cell and its forces from a run with a twentieth of it", "program": "VASP 6.6.1, with our DFT code for the permittivities", "known_error": "In 34 cases in oxides and halides, of which only three were free holes, it agreed with measurement on whether a carrier traps itself."}, "notes": ["A starting distortion around a single atom was calculated for Bi, and for no other element.", "Only a few of the crystal's bonds and sites were distorted, so a trap elsewhere isn't ruled out.", "The values leave out spin–orbit coupling.", "The remaining notes are on the crystal's structure and ground state.", "Without spin–orbit coupling, the gap in r²SCAN+rVV10 of a compound of Pb, Bi or Po can be far wider than the real one, as it is in PbTe and Bi₂Te₃.", "With spin–orbit coupling a gap in r²SCAN+rVV10 is usually too narrow, so it needn't be nearer the real one than the gap without."], "structure": {"cell": {"a": 10.841, "b": 4.057, "c": 12.699, "beta": 112.94}, "sites": [["Bi", "4i", 0.087, 0, 0.3975], ["Bi", "4i", 0.2736, 0, 0.8331], ["As", "4i", 0.1152, 0, 0.0088], ["S", "4i", 0.3317, 0, 0.4211], ["S", "4i", 0.4737, 0, 0.7634]], "relaxed_in": "r²SCAN+rVV10", "starting_structure": "a calculated one, made by putting other elements into a structure from the Materials Project or the Crystallography Open Database and relaxing it with the learned potential PET-OMat"}, "values": {"trapping_energy_eV": 0.0}, "ground_state": {"method": "r²SCAN+rVV10", "program": "our DFT code", "energy_above_hull_meV_per_atom": 15, "magnetic_order": "none"}, "notes_on_the_results": {"notes": ["The supercell has 50 atoms, and its images lie 10.8 Å apart. In that cell, at one mean-value k-point, away from Γ, VASP relaxed five starting distortions with PBEsol, in which none bound the electron, and then the likeliest of them with r²SCAN+rVV10. In r²SCAN+rVV10, at that k-point, the undistorted cell's lowest empty orbital is 74% on Bi and 24% on S, counting only what lies within spheres about the atoms, which would miss much of it if it is s-like.", "No self-trapped electron was found. From the likeliest starting structure it spread too far to count as localised in both functionals, even when the forces that it exerts on the atoms were artificially increased. So the trapping energy is given as 0. A large polaron, wider than the cell, isn't ruled out."]}, "run_times": {"this_property": ["Our DFT code, r²SCAN single point, 2 runs (10 atoms): 8 s (36 k-points) and 12 s (180 k-points) on 4 vCPUs (Intel Xeon).", "Our DFT code, r²SCAN single point with band energies, 2 runs (10 atoms, 108 k-points): 22 s (bands at 145 k-points) and 22 s (bands at 39 k-points) on 4 vCPUs.", "Our DFT code, r²SCAN DFPT permittivity and Born charges with their ground state (10 atoms, 40 k-points): 2.0 min on 16 vCPUs (AMD EPYC).", "Our DFT code, r²SCAN DFPT Γ-point phonons with their ground state (10 atoms, 40 k-points): 7.0 min on 16 vCPUs (AMD EPYC).", "pydefect, finite-size charge corrections: 2 s on 4 vCPUs (Intel Xeon)."]}}